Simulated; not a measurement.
{"material": "Ge/AlAs₀.₈₁₂₅P₀.₁₈₇₅ on GaAs(110)", "family": "junctions between semiconductors of different families", "design": {"substrate": "GaAs", "face": "110", "first": "Ge", "second": "AlAs0.8125P0.1875"}, "junction": "Ge/AlAs₀.₈₁₂₅P₀.₁₈₇₅ on GaAs(110)", "substrate": "GaAs", "face": "110", "method": "VASP. Each layer is strained to the substrate's lattice and relaxed in r²SCAN+rVV10. Its band edges are HSE06's, plus the shift that spin–orbit coupling gives the valence edge in r²SCAN. A superlattice of the two, relaxed in r²SCAN, lines them up. An alloy's conduction edge is the centre of its lowest unfolded valley. Its valence edge comes from the centre of its cell's three top levels, split again by the standard three-band formula, with its parents' calculated splitting under this strain and the cell's own strength of spin–orbit coupling.", "check_against_measurements": {"summary": "Against 14 measured junctions between families, the barrier for holes missed by 0.38 eV on average and by up to 0.75. Ten have germanium or its tin alloy as one side, six of them from one laboratory, and all ten steps came out too large in size. Only two join a III–V to a II–VI, and both came out about 0.2 eV too small. The other two, with silicon and copper chloride, came out 0.6 eV too small, and silicon-rich layers were left out of these rules after that was seen. Ten were measured on (001), where the offset depends on the interface's make-up, and all were calculated on (110). Barriers for electrons missed by 0.34 on average, their changes were no better than predicting none, and the gaps weren't scored.", "properties": {"barrier for holes": {"bar": "missed, with values 0.38 eV off on average against a bar of 0.34, though its error in a change is 0.17 where predicting no change has 0.49", "least_change_taken_as_resolved": "0.65 eV"}}, "failed": {"barrier for electrons": "an error in a change of 0.34 eV, against a bar of 0.17 and 0.33 for predicting no change"}}, "limits": "The atoms are at rest and the interfaces abrupt. Each layer is taken as coherent and uniform, whether or not it could be grown so. This method's gaps are mostly too small, by up to about 0.3 eV in cubic III–V compounds, 0.5 in cubic II–VI ones and 0.9 in ZnO, so it can close a narrow gap that is really open. Real interfaces between families mix and dope each other, which is left out. Against the centre of the top levels in cells of 256 atoms, in r²SCAN without spin–orbit coupling, an alloy's valence edge was mostly within 0.04 eV, but up to 0.12 too low in alloys of very unlike anions, whose highest, partly localised level lay up to 0.18 above it. The small cell also mixes the valleys, so the conduction edge can lie 0.3 eV above the cell's lowest level, and is then uncertain by about 0.1.", "definition": "A barrier is the step in energy that a carrier meets in passing from the first layer into the second, as the mean of the superlattice's two interfaces. For electrons it is the second layer's conduction edge less the first's, and for holes the first layer's valence edge less the second's.", "barriers_eV": {"HSE06": {"electrons": -0.063, "holes": 1.314}, "HSE06 with spin–orbit coupling": {"electrons": -0.063, "holes": 1.338}}, "alignment_as_calculated": "of type II, with electrons in the second layer and holes in the first, whose edges lie 0.65 eV apart (within the method's error of touching), though its smaller barrier is near enough to zero for the method's error to change the type", "first_layer": {"material": "Ge", "cell": "four atoms", "unstrained_a_by_Vegards_law_A": 5.65, "mean_strain_in_plane_percent": 0.02, "strain_along_growth_axis_percent": 0.04, "mean_tensile_stress_in_plane_GPa": -0.0, "mean_bond_lengths_A": {"Ge–Ge": 2.447}, "band_gap_eV": {"HSE06": 0.806, "HSE06 with spin–orbit coupling": 0.711}, "HSE06_valleys_above_conduction_edge_eV": {"L": [0.0, 0.0, -0.0, -0.0], "Γ": [0.08], "Δ": [0.24, 0.24, 0.24], "X": [0.44, 0.44, 0.44]}, "r2SCAN_splitting_of_top_two_valence_bands_eV": 0.002, "structure_before_relaxing": {"cell_A": [[3.996, 0.0, 0.0], [0.0, 5.651, 0.0], [0.0, 0.0, 3.995]], "symbols": ["Ge", "Ge", "Ge", "Ge"], "positions_A": [[0.0, 0.0, 0.999], [0.0, 1.413, 2.996], [1.998, 2.826, 2.996], [1.998, 4.238, 0.999]]}, "structure_after_relaxing": {"cell_A": [[3.996, 0.0, 0.0], [0.0, 5.651, 0.0], [0.0, 0.0, 3.997]], "symbols": ["Ge", "Ge", "Ge", "Ge"], "positions_A": [[0.0, 0.0, 0.999], [-0.0, 1.413, 2.998], [1.998, 2.826, 2.998], [1.998, 4.238, 0.999]]}}, "second_layer": {"material": "AlAs0.8125P0.1875", "cell": "one special quasirandom structure of 32 atoms", "unstrained_a_by_Vegards_law_A": 5.628, "mean_strain_in_plane_percent": 0.41, "strain_along_growth_axis_percent": -0.27, "mean_tensile_stress_in_plane_GPa": 0.7, "mean_bond_lengths_A": {"Al–As": 2.453, "Al–P": 2.391}, "band_gap_eV": {"HSE06": 2.058, "HSE06 with spin–orbit coupling": 1.986}, "HSE06_valleys_above_conduction_edge_eV": {"X": [0.0, 0.0, 0.01], "Δ": [0.14, 0.14, 0.17], "L": [0.85, 0.85, 0.92, 0.92], "Γ": [0.96]}, "splitting_of_top_two_valence_bands_from_its_parents_under_this_strain_eV": 0.034, "small_cells_own_highest_level_above_the_valence_edge_eV": 0.001, "structure_before_relaxing": {"cell_A": [[7.992, 0.0, 0.0], [0.0, 11.302, 0.0], [0.0, 0.0, 7.94]], "symbols": ["Al", "As", "Al", "As", "Al", "As", "Al", "As", "Al", "As", "Al", "As", "Al", "As", "Al", "P", "Al", "As", "Al", "As", "Al", "As", "Al", "P", "Al", "As", "Al", "As", "Al", "As", "Al", "P"], "positions_A": [[0.0, 0.0, 0.992], [0.0, 1.413, 2.977], [1.998, 2.826, 2.977], [1.998, 4.238, 0.992], [0.0, 0.0, 4.962], [0.0, 1.413, 6.947], [1.998, 2.826, 6.947], [1.998, 4.238, 4.962], [0.0, 5.651, 0.992], [0.0, 7.064, 2.977], [1.998, 8.476, 2.977], [1.998, 9.889, 0.992], [0.0, 5.651, 4.962], [0.0, 7.064, 6.947], [1.998, 8.476, 6.947], [1.998, 9.889, 4.962], [3.996, 0.0, 0.992], [3.996, 1.413, 2.977], [5.994, 2.826, 2.977], [5.994, 4.238, 0.992], [3.996, 0.0, 4.962], [3.996, 1.413, 6.947], [5.994, 2.826, 6.947], [5.994, 4.238, 4.962], [3.996, 5.651, 0.992], [3.996, 7.064, 2.977], [5.994, 8.476, 2.977], [5.994, 9.889, 0.992], [3.996, 5.651, 4.962], [3.996, 7.064, 6.947], [5.994, 8.476, 6.947], [5.994, 9.889, 4.962]]}, "structure_after_relaxing": {"cell_A": [[7.992, 0.0, 0.0], [0.0, 11.302, 0.0], [0.0, 0.0, 7.938]], "symbols": ["Al", "As", "Al", "As", "Al", "As", "Al", "As", "Al", "As", "Al", "As", "Al", "As", "Al", "P", "Al", "As", "Al", "As", "Al", "As", "Al", "P", "Al", "As", "Al", "As", "Al", "As", "Al", "P"], "positions_A": [[-0.007, 0.008, 0.992], [-0.009, 1.403, 3.0], [1.998, 2.81, 2.986], [1.998, 4.241, 0.992], [-0.0, -0.073, 4.961], [-0.009, 1.403, 6.922], [1.998, 2.81, 6.936], [1.998, 4.244, 4.961], [-0.002, 5.671, 0.992], [-0.006, 7.079, 2.998], [1.998, 8.499, 3.028], [1.998, 9.889, 0.992], [-0.043, 5.616, 4.961], [-0.006, 7.079, 6.924], [1.998, 8.499, 6.894], [1.998, 9.893, 4.961], [4.003, 0.008, 0.992], [4.005, 1.403, 3.0], [5.994, 2.846, 3.025], [5.994, 4.239, 0.992], [3.996, -0.073, 4.961], [4.005, 1.403, 6.922], [5.994, 2.846, 6.897], [5.994, 4.24, 4.961], [3.998, 5.671, 0.992], [4.002, 7.079, 2.998], [5.994, 8.508, 3.022], [5.994, 9.889, 0.992], [4.039, 5.616, 4.961], [4.002, 7.079, 6.924], [5.994, 8.508, 6.9], [5.994, 9.894, 4.961]]}}, "superlattice_before_relaxing": {"cell_A": [[7.992, 0.0, 0.0], [0.0, 11.302, 0.0], [0.0, 0.0, 31.863]], "symbols": ["Ge", "Ge", "Ge", "Ge", "Ge", "Ge", "Ge", "Ge", "Ge", "Ge", "Ge", "Ge", "Ge", "Ge", "Ge", "Ge", "Ge", "Ge", "Ge", "Ge", "Ge", "Ge", "Ge", "Ge", "Ge", "Ge", "Ge", "Ge", "Ge", "Ge", "Ge", "Ge", "Ge", "Ge", "Ge", "Ge", "Ge", "Ge", "Ge", "Ge", "Ge", "Ge", "Ge", "Ge", "Ge", "Ge", "Ge", "Ge", "Ge", "Ge", "Ge", "Ge", "Ge", "Ge", "Ge", "Ge", "Ge", "Ge", "Ge", "Ge", "Ge", "Ge", "Ge", "Ge", "Al", "As", "Al", "As", "Al", "As", "Al", "As", "Al", "As", "Al", "As", "Al", "As", "Al", "P", "Al", "As", "Al", "As", "Al", "As", "Al", "P", "Al", "As", "Al", "As", "Al", "As", "Al", "P", "Al", "As", "Al", "As", "Al", "As", "Al", "As", "Al", "As", "Al", "As", "Al", "As", "Al", "P", "Al", "As", "Al", "As", "Al", "As", "Al", "P", "Al", "As", "Al", "As", "Al", "As", "Al", "P"], "positions_A": [[0.0, 0.0, 0.999], [0.0, 1.413, 2.998], [1.998, 2.826, 2.998], [1.998, 4.238, 0.999], [0.0, 0.0, 4.996], [0.0, 1.413, 6.994], [1.998, 2.826, 6.994], [1.998, 4.238, 4.996], [0.0, 0.0, 8.993], [0.0, 1.413, 10.991], [1.998, 2.826, 10.991], [1.998, 4.238, 8.993], [0.0, 0.0, 12.99], [0.0, 1.413, 14.988], [1.998, 2.826, 14.988], [1.998, 4.238, 12.99], [0.0, 5.651, 0.999], [0.0, 7.064, 2.998], [1.998, 8.477, 2.998], [1.998, 9.889, 0.999], [0.0, 5.651, 4.996], [0.0, 7.064, 6.994], [1.998, 8.477, 6.994], [1.998, 9.889, 4.996], [0.0, 5.651, 8.993], [0.0, 7.064, 10.991], [1.998, 8.477, 10.991], [1.998, 9.889, 8.993], [0.0, 5.651, 12.99], [0.0, 7.064, 14.988], [1.998, 8.477, 14.988], [1.998, 9.889, 12.99], [3.996, 0.0, 0.999], [3.996, 1.413, 2.998], [5.994, 2.826, 2.998], [5.994, 4.238, 0.999], [3.996, 0.0, 4.996], [3.996, 1.413, 6.994], [5.994, 2.826, 6.994], [5.994, 4.238, 4.996], [3.996, 0.0, 8.993], [3.996, 1.413, 10.991], [5.994, 2.826, 10.991], [5.994, 4.238, 8.993], [3.996, 0.0, 12.99], [3.996, 1.413, 14.988], [5.994, 2.826, 14.988], [5.994, 4.238, 12.99], [3.996, 5.651, 0.999], [3.996, 7.064, 2.998], [5.994, 8.477, 2.998], [5.994, 9.889, 0.999], [3.996, 5.651, 4.996], [3.996, 7.064, 6.994], [5.994, 8.477, 6.994], [5.994, 9.889, 4.996], [3.996, 5.651, 8.993], [3.996, 7.064, 10.991], [5.994, 8.477, 10.991], [5.994, 9.889, 8.993], [3.996, 5.651, 12.99], [3.996, 7.064, 14.988], [5.994, 8.477, 14.988], [5.994, 9.889, 12.99], [7.985, 0.008, 16.98], [7.983, 1.403, 18.988], [1.998, 2.81, 18.973], [1.998, 4.241, 16.98], [7.992, 11.229, 20.948], [7.983, 1.403, 22.909], [1.998, 2.81, 22.924], [1.998, 4.244, 20.948], [7.989, 5.671, 16.98], [7.985, 7.079, 18.986], [1.998, 8.499, 19.016], [1.998, 9.889, 16.98], [7.949, 5.616, 20.948], [7.985, 7.079, 22.911], [1.998, 8.499, 22.881], [1.998, 9.893, 20.948], [4.003, 0.008, 16.98], [4.005, 1.403, 18.988], [5.994, 2.846, 19.013], [5.994, 4.239, 16.98], [3.996, 11.229, 20.948], [4.005, 1.403, 22.909], [5.994, 2.846, 22.884], [5.994, 4.24, 20.948], [3.998, 5.671, 16.98], [4.002, 7.079, 18.986], [5.994, 8.508, 19.009], [5.994, 9.889, 16.98], [4.039, 5.616, 20.948], [4.002, 7.079, 22.911], [5.994, 8.508, 22.887], [5.994, 9.894, 20.948], [7.985, 0.008, 24.917], [7.983, 1.403, 26.925], [1.998, 2.81, 26.911], [1.998, 4.241, 24.917], [7.992, 11.229, 28.886], [7.983, 1.403, 30.847], [1.998, 2.81, 30.861], [1.998, 4.244, 28.886], [7.989, 5.671, 24.917], [7.985, 7.079, 26.924], [1.998, 8.499, 26.953], [1.998, 9.889, 24.917], [7.949, 5.616, 28.886], [7.985, 7.079, 30.849], [1.998, 8.499, 30.819], [1.998, 9.893, 28.886], [4.003, 0.008, 24.917], [4.005, 1.403, 26.925], [5.994, 2.846, 26.95], [5.994, 4.239, 24.917], [3.996, 11.229, 28.886], [4.005, 1.403, 30.847], [5.994, 2.846, 30.822], [5.994, 4.24, 28.886], [3.998, 5.671, 24.917], [4.002, 7.079, 26.924], [5.994, 8.508, 26.947], [5.994, 9.889, 24.917], [4.039, 5.616, 28.886], [4.002, 7.079, 30.849], [5.994, 8.508, 30.825], [5.994, 9.894, 28.886]]}, "superlattice_after_relaxing": {"cell_A": [[7.992, 0.0, 0.0], [0.0, 11.302, 0.0], [0.0, 0.0, 31.863]], "symbols": ["Ge", "Ge", "Ge", "Ge", "Ge", "Ge", "Ge", "Ge", "Ge", "Ge", "Ge", "Ge", "Ge", "Ge", "Ge", "Ge", "Ge", "Ge", "Ge", "Ge", "Ge", "Ge", "Ge", "Ge", "Ge", "Ge", "Ge", "Ge", "Ge", "Ge", "Ge", "Ge", "Ge", "Ge", "Ge", "Ge", "Ge", "Ge", "Ge", "Ge", "Ge", "Ge", "Ge", "Ge", "Ge", "Ge", "Ge", "Ge", "Ge", "Ge", "Ge", "Ge", "Ge", "Ge", "Ge", "Ge", "Ge", "Ge", "Ge", "Ge", "Ge", "Ge", "Ge", "Ge", "Al", "As", "Al", "As", "Al", "As", "Al", "As", "Al", "As", "Al", "As", "Al", "As", "Al", "P", "Al", "As", "Al", "As", "Al", "As", "Al", "P", "Al", "As", "Al", "As", "Al", "As", "Al", "P", "Al", "As", "Al", "As", "Al", "As", "Al", "As", "Al", "As", "Al", "As", "Al", "As", "Al", "P", "Al", "As", "Al", "As", "Al", "As", "Al", "P", "Al", "As", "Al", "As", "Al", "As", "Al", "P"], "positions_A": [[-0.003, 0.022, 1.05], [0.001, 1.519, 2.987], [1.998, 2.935, 3.0], [1.998, 4.262, 0.951], [-0.0, 0.091, 4.979], [-0.0, 1.502, 6.98], [1.998, 2.916, 6.998], [1.998, 4.329, 5.002], [-0.0, 0.092, 8.979], [-0.0, 1.504, 10.977], [1.998, 2.917, 10.996], [1.998, 4.329, 8.996], [-0.001, 0.106, 12.979], [0.002, 1.445, 15.019], [1.998, 2.856, 14.934], [1.998, 4.345, 12.989], [-0.001, 5.679, 1.038], [0.001, 7.164, 2.985], [1.998, 8.58, 2.986], [1.998, 9.913, 0.937], [0.0, 5.741, 4.981], [-0.0, 7.155, 6.98], [1.998, 8.569, 6.992], [1.998, 9.979, 4.991], [0.0, 5.744, 8.979], [-0.0, 7.156, 10.977], [1.998, 8.57, 11.0], [1.998, 9.98, 8.995], [0.0, 5.758, 12.977], [0.001, 7.091, 15.021], [1.998, 8.503, 14.948], [1.998, 9.994, 12.999], [3.999, 0.022, 1.05], [3.995, 1.519, 2.987], [5.994, 2.931, 2.986], [5.994, 4.263, 0.935], [3.996, 0.091, 4.979], [3.996, 1.502, 6.98], [5.994, 2.917, 6.993], [5.994, 4.328, 4.992], [3.996, 0.092, 8.979], [3.996, 1.504, 10.977], [5.994, 2.918, 11.0], [5.994, 4.329, 8.995], [3.996, 0.107, 12.979], [3.994, 1.445, 15.019], [5.994, 2.854, 14.947], [5.994, 4.344, 12.998], [3.997, 5.679, 1.038], [3.995, 7.164, 2.985], [5.994, 8.575, 2.992], [5.994, 9.914, 0.951], [3.995, 5.741, 4.981], [3.996, 7.155, 6.98], [5.994, 8.569, 6.994], [5.994, 9.978, 4.993], [3.996, 5.744, 8.979], [3.996, 7.156, 10.977], [5.994, 8.57, 10.998], [5.994, 9.98, 8.995], [3.995, 5.758, 12.977], [3.995, 7.091, 15.021], [5.994, 8.498, 14.941], [5.994, 9.993, 12.997], [7.989, -0.038, 16.98], [7.982, 1.312, 19.021], [1.998, 2.709, 18.984], [1.998, 4.182, 17.013], [7.992, 11.144, 20.973], [7.983, 1.323, 22.926], [1.998, 2.728, 22.924], [1.998, 4.161, 20.948], [7.991, 5.617, 16.991], [7.984, 6.994, 19.019], [1.998, 8.404, 19.041], [1.998, 9.835, 17.029], [7.949, 5.531, 20.971], [7.986, 6.996, 22.928], [1.998, 8.415, 22.888], [1.998, 9.811, 20.962], [3.998, -0.038, 16.98], [4.006, 1.312, 19.021], [5.994, 2.749, 19.037], [5.994, 4.184, 17.031], [3.996, 11.144, 20.973], [4.004, 1.323, 22.926], [5.994, 2.762, 22.89], [5.994, 4.157, 20.96], [3.997, 5.617, 16.991], [4.004, 6.994, 19.019], [5.994, 8.418, 19.027], [5.994, 9.836, 17.013], [4.039, 5.531, 20.971], [4.002, 6.996, 22.928], [5.994, 8.423, 22.893], [5.994, 9.812, 20.959], [7.986, -0.075, 24.928], [7.983, 1.322, 26.934], [1.998, 2.725, 26.899], [1.998, 4.16, 24.912], [7.992, 11.132, 28.883], [7.983, 1.336, 30.829], [1.998, 2.754, 30.866], [1.998, 4.156, 28.866], [7.99, 5.586, 24.927], [7.986, 6.995, 26.931], [1.998, 8.412, 26.937], [1.998, 9.809, 24.913], [7.948, 5.519, 28.885], [7.984, 7.017, 30.829], [1.998, 8.449, 30.808], [1.998, 9.806, 28.853], [4.002, -0.075, 24.928], [4.004, 1.322, 26.934], [5.994, 2.76, 26.934], [5.994, 4.158, 24.913], [3.996, 11.132, 28.883], [4.004, 1.336, 30.829], [5.994, 2.794, 30.812], [5.994, 4.152, 28.855], [3.998, 5.586, 24.927], [4.002, 6.995, 26.931], [5.994, 8.421, 26.932], [5.994, 9.809, 24.913], [4.039, 5.519, 28.885], [4.004, 7.017, 30.829], [5.994, 8.464, 30.821], [5.994, 9.806, 28.855]]}, "run_times": ["r²SCAN+rVV10 relaxation of a strained layer in VASP, 2 runs (4 to 32 atoms): 121 to 758 s each on 16 vCPUs (AMD EPYC, Intel Xeon).", "r²SCAN and HSE06 levels of a strained layer in VASP, 2 runs (4 to 32 atoms): 358 to 413 s each on 16 vCPUs (AMD EPYC).", "r²SCAN levels of a strained layer, without and with spin–orbit coupling, in VASP, 2 runs (4 to 32 atoms): 45 to 247 s each on 16 vCPUs (AMD EPYC, Intel Xeon).", "r²SCAN relaxation of the superlattice in VASP (128 atoms): 1,060 s on 60 vCPUs (Intel Xeon)."]}